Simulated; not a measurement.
{"formula": "BiTeCl", "space_group": "P6_3mc", "property": "one free layer's structure and bands, and the energy to peel it off the crystal", "method": {"name": "r²SCAN+rVV10", "program": "dft", "known_error": "In our tests its exfoliation energies lay within the wide scatter of measurements for three crystals and 35% under the one measurement for a fourth, the gaps of 11 monolayers were on average a fifth narrower than tunnelling spectra give on a substrate (which itself narrows them), and the ionisation energies of three dichalcogenides were within 0.15 eV of the usual values on a substrate, so that with the narrow gaps their affinities came out 0.4 to 0.6 eV too large, while wide-gap BN's ionisation energy was 1.5 eV too small."}, "notes": ["A layer's two faces differ, and the crystal's layers all point one way, so the free layer's energy includes that of the field across it, which the crystal lacks.", "The layer is polar, so its ionisation energies and affinities are for its lower face and then its upper one, by the heights in its structure.", "The layer's values leave out spin–orbit coupling, which can narrow a gap by up to about 1 eV, and move its edges, where they have Bi or Te states.", "The shortest contact between the crystal's layers is Te–Cl.", "The layer was relaxed with about 14 Å of vacuum between its images, keeping its symmetry, and wasn't tested for distortions or unstable vibrations. Its cell is converged to about 0.3% by its stress, with any steps made between relaxations in fixed cells.", "The space group and the ground state are the bulk crystal's, as are the sizes of the errors in the later notes, though their warnings about the method hold for the layer too.", "The remaining notes are on the crystal's structure and ground state.", "Without spin–orbit coupling, the gap in r²SCAN+rVV10 of a compound of Pb, Bi or Po can be far wider than the real one, as it is in PbTe and Bi₂Te₃.", "With spin–orbit coupling a gap in r²SCAN+rVV10 is usually too narrow, so it needn't be nearer the real one than the gap without."], "caution": "Some of these results are doubtful; see the notes after them.", "structure": {"free_layer": {"layer_group_in_its_standard_setting": "p3m1", "cell": {"a": 4.257, "b": 4.257, "gamma": 120.0}, "columns": ["element", "x", "y", "height_Å"], "atoms": [["Bi", 0.6667, 0.3333, 0.074], ["Te", 0.3333, 0.6667, -1.685], ["Cl", 0.0, 0.0, 1.685]], "relaxed_in": "r²SCAN+rVV10"}, "bulk_crystal": {"cell": {"a": 4.257, "c": 12.628}, "sites": [["Bi", "2b", "1/3", "2/3", 0], ["Te", "2b", "1/3", "2/3", 0.3619], ["Cl", "2a", 0, 0, 0.1324]], "relaxed_in": "r²SCAN+rVV10", "starting_structure": "a calculated one from the Materials Project"}}, "values": {"exfoliation_energy_meV_per_Å2": 16.1, "exfoliation_energy_meV_per_atom": 84, "layer_band_gap_eV": 2.13, "layer_gap_is_direct": null, "layer_least_direct_gap_eV": 2.21, "layer_least_direct_gap_at": "Γ", "layer_ionisation_energy_eV": [6.15, 7.12], "layer_electron_affinity_eV": [4.02, 4.99], "layer_step_in_vacuum_level_eV": 0.96, "layer_magnetic_order": "none", "layer_thickness_between_outermost_nuclei_Å": 3.37, "layer_strain_when_freed_percent": 0.0, "layer_spacing_in_the_crystal_Å": 6.31, "shortest_contact_between_layers_Å": 3.8}, "ground_state": {"method": "r²SCAN+rVV10", "program": "dft", "energy_above_hull_meV_per_atom": 0, "magnetic_order": "none"}, "notes_on_the_results": {"notes": ["The layer's gap comes out indirect, with its valence top at a point 0.3 of the way from Γ to K and its conduction bottom at Γ, but by under 0.1 eV, too little for the method to settle.", "The layer's gap in HSE06 isn't given, since that is set up only for a layer with a gap of its own whose two faces' vacuum levels differ by under 0.5 eV.", "In the DFT code's r²SCAN+rVV10, with no dipole correction, the layer's gap is 1.16 eV with spin–orbit coupling and 2.13 eV without. Without the dipole correction, the field of the layer's images can move both these results, so neither can be set against the 2.13 eV that it has with that correction.", "The gap with spin–orbit coupling isn't given as a value, since its run lacks a dipole correction."]}, "run_times": {"this_property": ["r²SCAN+rVV10 single point, 8 runs: from 7 s (3 atoms, 36 k-points, cell with vacuum) to 19 s (6 atoms, 108 k-points) on 4 vCPUs (Intel Xeon), summing to 96 s.", "r²SCAN+rVV10 relaxation in a fixed cell, 2 runs (3 atoms, 36 k-points, cell with vacuum): 14 s (5 steps) and 19 s (6 steps) on 4 vCPUs (Intel Xeon).", "r²SCAN+rVV10 single point with band energies, 6 runs (3 atoms, 36 k-points, cell with vacuum): from 10 s (bands at 25 k-points) to 19 s (bands at 51 k-points) on 4 vCPUs (Intel Xeon), summing to 79 s.", "r²SCAN+rVV10+SOC single point with band energies (3 atoms, 36 k-points, bands at 11 k-points, cell with vacuum): 22 s on 4 vCPUs (Intel Xeon).", "r²SCAN+rVV10+SOC single point with band energies (3 atoms, 36 k-points, with a search for the band edges over many further k-points, cell with vacuum): 8 s on 16 vCPUs (Intel Xeon).", "Together these used 17 vCPU-minutes."]}}